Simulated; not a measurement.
{"material": "ErAu₂ on AlP(001)", "family": "metallic compounds on III–V and II–VI semiconductors", "design": {"semiconductor": "AlP", "face": "(001)", "contact": "ErAu2"}, "name": "ErAu₂ on AlP(001)", "semiconductor": "AlP", "semiconductor_face": "(001)", "contact": "ErAu2", "contact_structure": "relaxed from COD 1510393", "contact_space_group": "I4/mmm", "spin": "none, so any magnetic order is left out", "terminating_element": null, "segregated_element": null, "method": "Periodic cells of alternating semiconductor and contact, each with two interfaces and its own orientation of the contact, which takes the strain. The learned potential PET-MAD chose each cell's endings and arrangement. Our DFT code then relaxed all but the semiconductor's middle in r²SCAN (PAW, 480 eV). A barrier joins r²SCAN's Fermi level to the bulk's HSE06 band edges through the electrostatic potential in that middle, with spin–orbit coupling in the valence edge. It and the interface energy are means of the cell's two interfaces. The interface energy is against the bulk semiconductor and the strained contact, whose strain energy is the learned potential's, at the chemical potentials given, which are in the middle of any range that is left free, and against the pure element for any added atoms. That with no reservoir has each cell at the potentials that favour it least, of those that the two crystals allow. A relaxation has settled once its forces are under 0.12 eV/Å and the next step promises under 0.03 eV, or once they are under 0.35 eV/Å and two steps have gained under 0.03 eV.", "check_against_measurements": {"summary": "This method failed its comparison with measurements on such contacts. Against 47 published barriers of cleanly laid contacts on III–V crystals, nearly all pure metals and two on an antimony-covered face, it was 0.30 eV off (root mean square), and 0.19 eV too low on average. The difference between two contacts on one crystal was 0.22 eV off, which is worse than the 0.17 eV of predicting none, though the difference between two semiconductors under one metal did beat that. These compounds, the ordered alloys and interface energies are unchecked. So these values are this method's, and aren't known to be a real contact's.", "properties": {}}, "notes": ["the 4f electrons of Er are held in the core, as for a trivalent atom", "every interface is clean and at 0 K; the search lets the outer 3 to 4 Å of each crystal mix, which for a reactive metal can take up most or all of the contact, as that may be only 11 Å thick", "the search is short and can miss the lowest arrangement, and the barriers have no image lowering or band bending", "the k-mesh is shifted to leave out the zone's centre, so states at a band's very edge aren't sampled; a negative barrier means that the Fermi level lies in the band, and its size is rough", "VASP supplied the band edges' small steps from the k-mesh to the true extrema, and the spin–orbit shift", "the learned potential was given Y in place of Er"], "caution": "Some of these results are doubtful; see the notes after them.", "electron_barrier_eV": 0.23, "hole_barrier_eV": 2.03, "hse06_band_gap_eV": 2.26, "interface_energy_J_per_m2": 0.54, "interface_energy_with_no_reservoir_J_per_m2": 1.88, "values_are": "means over the cells", "cells_without_a_result": 0, "barrier_standard_error_eV": 0.18, "barrier_standard_error_is": "from the difference between a cell's two interfaces", "chemical_potentials_against_the_elements_eV": {"Al": -0.75, "P": -0.75, "Er": -1.45, "Au": -0.73}, "cells": [{"contact_face": "(001)", "contact_strains_percent": [5.0, 5.0], "area_angstrom2": 59.9, "formula": "Al32Au24Er17P36", "electron_barrier_eV": 0.13, "hole_barrier_eV": 2.13, "interface_energy_J_per_m2": 0.51, "rough_electron_barriers_at_the_semiconductors_upper_and_lower_faces_from_the_field_in_its_middle_eV": [-0.03, 0.29], "depth_of_the_deepest_atom_whose_bonding_differs_from_the_bulks_angstrom": 4.1, "k_mesh": [4, 4, 1], "largest_force_eV_per_angstrom": 0.086, "relaxation_settled": true, "thickest_mixed_layer_angstrom": 1.7, "contact_atoms": 41, "contact_atoms_over_3.6_angstrom_from_the_semiconductors": 26, "structure_from_the_learned_potential": {"lattice_angstrom": [[7.738, 0.0, 0.0], [0.0, 7.738, 0.0], [0.022, -1.821, 38.702]], "species": ["Au", "Au", "Au", "Au", "Au", "Au", "Au", "Au", "Er", "Er", "Er", "Er", "P", "P", "P", "P", "Al", "Al", "Er", "Al", "P", "P", "P", "P", "Al", "Al", "Al", "Al", "Al", "P", "P", "P", "P", "Al", "Al", "Al", "Al", "P", "P", "P", "P", "Al", "Al", "Al", "Al", "P", "P", "P", "P", "Al", "Al", "Al", "Al", "P", "P", "P", "P", "Al", "Al", "Al", "Al", "P", "P", "P", "P", "Al", "Al", "Al", "Al", "P", "P", "P", "P", "Al", "Al", "Al", "Al", "P", "P", "P", "P", "Er", "Er", "Er", "Er", "Au", "Au", "Au", "Au", "Au", "Au", "Au", "Au", "Er", "Er", "Er", "Er", "Au", "Au", "Au", "Au", "Au", "Au", "Au", "Au", "Er", "Er", "Er", "Er"], "cartesian_positions_angstrom": [[3.85, 3.732, -15.322], [3.845, 7.649, -15.497], [-0.017, 3.726, -15.317], [-0.019, 7.592, -15.322], [1.908, 1.798, -13.985], [-1.934, 1.8, -13.987], [-1.876, 5.565, -13.723], [1.86, 5.564, -13.724], [3.858, -0.195, -12.669], [-0.01, 3.605, -12.27], [3.858, 3.672, -12.309], [-0.011, -0.158, -12.311], [1.982, 1.73, -11.163], [-1.994, 1.742, -11.159], [-0.0, 5.625, -10.338], [3.87, 5.813, -10.347], [5.854, 5.711, -8.977], [1.884, 5.709, -8.981], [3.867, 0.62, -9.432], [6.5, 2.024, -8.851], [1.923, -0.01, -7.572], [5.813, -0.005, -7.572], [1.961, 3.855, -7.526], [5.78, 3.862, -7.52], [3.87, 3.86, -6.145], [3.868, -0.001, -6.119], [0.002, 3.88, -6.16], [0.002, 0.001, -6.138], [1.227, 2.016, -8.854], [3.869, 5.804, -4.788], [3.869, 1.935, -4.788], [0.0, 5.804, -4.788], [0.0, 1.935, -4.788], [5.804, 1.935, -3.42], [5.804, 5.804, -3.42], [1.935, 1.935, -3.42], [1.935, 5.804, -3.42], [5.804, 3.869, -2.052], [5.804, 0.0, -2.052], [1.935, 3.869, -2.052], [1.935, 0.0, -2.052], [0.0, 0.0, -0.684], [0.0, 3.869, -0.684], [3.869, 0.0, -0.684], [3.869, 3.869, -0.684], [0.0, 1.935, 0.684], [0.0, 5.804, 0.684], [3.869, 1.935, 0.684], [3.869, 5.804, 0.684], [1.935, 5.804, 2.052], [1.935, 1.935, 2.052], [5.804, 5.804, 2.052], [5.804, 1.935, 2.052], [1.935, 0.0, 3.42], [1.935, 3.869, 3.42], [5.804, 0.0, 3.42], [5.804, 3.869, 3.42], [3.869, 3.869, 4.788], [3.869, 0.0, 4.788], [7.738, 3.869, 4.788], [7.738, 0.0, 4.788], [3.869, 5.804, 6.178], [3.868, 1.934, 6.178], [7.738, 5.804, 6.178], [7.738, 1.934, 6.176], [5.802, 5.802, 7.521], [1.932, 1.935, 7.519], [5.804, 1.935, 7.519], [1.934, 5.802, 7.521], [5.803, 7.739, 8.914], [1.933, 7.738, 8.914], [5.803, 3.867, 8.916], [1.933, 3.867, 8.916], [3.869, 7.738, 10.259], [3.869, 3.868, 10.261], [7.738, 3.868, 10.262], [-0.0, 7.738, 10.261], [7.733, 1.934, 11.774], [7.733, 5.803, 11.774], [3.863, 1.934, 11.773], [3.863, 5.803, 11.768], [1.929, 3.864, 13.036], [5.798, 3.864, 13.036], [1.929, 7.734, 13.027], [5.798, 7.734, 13.027], [7.735, 5.793, 14.572], [3.866, 1.926, 14.572], [3.867, 5.794, 14.557], [7.736, 1.926, 14.572], [1.923, 3.854, 15.985], [5.799, 3.854, 15.985], [5.799, 7.729, 15.965], [1.924, 7.729, 15.965], [7.729, 1.923, 17.459], [7.729, 5.785, 17.457], [3.86, 1.923, 17.457], [3.86, 5.785, 17.428], [1.928, 7.724, 18.883], [1.929, 3.856, 18.931], [5.795, 7.724, 18.883], [5.797, 3.856, 18.931], [7.736, 1.952, 20.439], [7.736, 5.758, 20.441], [3.868, 1.944, 20.441], [3.866, 5.768, 20.365], [5.805, 3.846, 21.944], [5.817, 7.729, 21.83], [1.933, 3.846, 21.943], [1.919, 7.73, 21.83]]}, "structure_relaxed_in_r2scan": {"lattice_angstrom": [[7.738, 0.0, 0.0], [0.0, 7.738, 0.0], [0.016, -1.8, 38.506]], "species": ["Au", "Au", "Au", "Au", "Au", "Au", "Au", "Au", "Er", "Er", "Er", "Er", "P", "P", "P", "P", "Al", "Al", "Er", "Al", "P", "P", "P", "P", "Al", "Al", "Al", "Al", "Al", "P", "P", "P", "P", "Al", "Al", "Al", "Al", "P", "P", "P", "P", "Al", "Al", "Al", "Al", "P", "P", "P", "P", "Al", "Al", "Al", "Al", "P", "P", "P", "P", "Al", "Al", "Al", "Al", "P", "P", "P", "P", "Al", "Al", "Al", "Al", "P", "P", "P", "P", "Al", "Al", "Al", "Al", "P", "P", "P", "P", "Er", "Er", "Er", "Er", "Au", "Au", "Au", "Au", "Au", "Au", "Au", "Au", "Er", "Er", "Er", "Er", "Au", "Au", "Au", "Au", "Au", "Au", "Au", "Au", "Er", "Er", "Er", "Er"], "cartesian_positions_angstrom": [[3.852, 3.704, -15.277], [3.847, 7.63, -15.451], [-0.016, 3.71, -15.27], [-0.018, 7.59, -15.278], [1.909, 1.787, -13.945], [-1.934, 1.788, -13.945], [-1.876, 5.566, -13.662], [1.866, 5.566, -13.664], [3.863, -0.196, -12.682], [-0.006, 3.626, -12.32], [3.863, 3.7, -12.365], [-0.007, -0.172, -12.365], [1.986, 1.755, -11.153], [-1.994, 1.757, -11.151], [-0.002, 5.636, -10.346], [3.867, 5.806, -10.344], [5.847, 5.715, -9.006], [1.887, 5.715, -9.007], [3.867, 0.616, -9.5], [6.486, 2.016, -8.87], [1.931, -0.012, -7.57], [5.805, -0.011, -7.571], [1.954, 3.865, -7.528], [5.782, 3.866, -7.527], [3.868, 3.858, -6.173], [3.868, -0.001, -6.152], [0.0, 3.885, -6.185], [-0.001, -0.001, -6.167], [1.248, 2.014, -8.87], [3.869, 5.804, -4.788], [3.869, 1.935, -4.788], [0.0, 5.804, -4.788], [0.0, 1.935, -4.788], [5.804, 1.935, -3.42], [5.804, 5.804, -3.42], [1.935, 1.935, -3.42], [1.935, 5.804, -3.42], [5.804, 3.869, -2.052], [5.804, 0.0, -2.052], [1.935, 3.869, -2.052], [1.935, 0.0, -2.052], [0.0, 0.0, -0.684], [0.0, 3.869, -0.684], [3.869, 0.0, -0.684], [3.869, 3.869, -0.684], [0.0, 1.935, 0.684], [0.0, 5.804, 0.684], [3.869, 1.935, 0.684], [3.869, 5.804, 0.684], [1.935, 5.804, 2.052], [1.935, 1.935, 2.052], [5.804, 5.804, 2.052], [5.804, 1.935, 2.052], [1.935, 0.0, 3.42], [1.935, 3.869, 3.42], [5.804, 0.0, 3.42], [5.804, 3.869, 3.42], [3.869, 3.869, 4.788], [3.869, 0.0, 4.788], [7.738, 3.869, 4.788], [7.738, 0.0, 4.788], [3.869, 5.804, 6.172], [3.869, 1.935, 6.171], [7.738, 5.804, 6.171], [7.738, 1.935, 6.171], [5.803, 5.803, 7.55], [1.934, 1.936, 7.55], [5.804, 1.936, 7.55], [1.934, 5.803, 7.55], [5.803, 7.739, 8.927], [1.933, 7.739, 8.927], [5.803, 3.869, 8.929], [1.933, 3.869, 8.929], [3.868, 7.741, 10.289], [3.868, 3.868, 10.293], [7.738, 3.87, 10.295], [-0.001, 7.738, 10.291], [7.736, 1.932, 11.796], [7.736, 5.805, 11.796], [3.867, 1.934, 11.795], [3.867, 5.806, 11.788], [1.931, 3.861, 13.126], [5.802, 3.861, 13.126], [1.932, 7.734, 13.112], [5.801, 7.734, 13.112], [7.735, 5.787, 14.56], [3.865, 1.926, 14.562], [3.866, 5.787, 14.537], [7.735, 1.927, 14.564], [1.92, 3.846, 16.018], [5.804, 3.846, 16.019], [5.804, 7.727, 15.982], [1.92, 7.727, 15.982], [7.731, 1.914, 17.459], [7.731, 5.792, 17.451], [3.862, 1.915, 17.453], [3.862, 5.79, 17.41], [1.931, 7.716, 18.831], [1.93, 3.855, 18.892], [5.793, 7.717, 18.831], [5.797, 3.855, 18.893], [7.734, 1.963, 20.372], [7.735, 5.758, 20.368], [3.867, 1.957, 20.366], [3.866, 5.765, 20.277], [5.804, 3.854, 21.827], [5.814, 7.735, 21.709], [1.929, 3.853, 21.826], [1.918, 7.736, 21.708]]}}, {"contact_face": "(101)", "contact_strains_percent": [6.6, -5.4], "area_angstrom2": 89.8, "formula": "Al48Au39Er26P55", "electron_barrier_eV": 0.33, "hole_barrier_eV": 1.93, "interface_energy_J_per_m2": 0.57, "rough_electron_barriers_at_the_semiconductors_upper_and_lower_faces_from_the_field_in_its_middle_eV": [0.64, 0.01], "k_mesh": [4, 2, 1], "largest_force_eV_per_angstrom": 0.05, "relaxation_settled": true, "thickest_mixed_layer_angstrom": 2.2, "contact_atoms": 65, "contact_atoms_over_3.6_angstrom_from_the_semiconductors": 42, "structure_from_the_learned_potential": {"lattice_angstrom": [[7.738, 0.0, 0.0], [0.0, 11.608, 0.0], [0.084, -2.14, 39.515]], "species": ["Au", "Au", "Au", "Au", "Au", "Au", "Au", "Au", "Au", "Er", "Er", "Er", "Er", "Er", "Er", "P", "P", "P", "P", "P", "P", "Al", "Al", "Al", "Al", "Al", "Al", "P", "P", "P", "P", "P", "P", "Al", "Al", "Al", "Al", "Al", "Al", "P", "P", "P", "P", "P", "P", "Al", "Al", "Al", "Al", "Al", "Al", "P", "P", "P", "P", "P", "P", "Al", "Al", "Al", "Al", "Al", "Al", "P", "P", "P", "P", "P", "P", "Al", "Al", "Al", "Al", "Al", "Al", "P", "P", "P", "P", "P", "P", "Al", "Al", "Al", "Al", "Al", "Al", "P", "P", "P", "P", "P", "P", "Al", "Al", "Al", "Al", "Al", "Al", "P", "P", "P", "P", "P", "P", "Al", "Al", "Al", "Al", "Al", "Al", "P", "P", "P", "P", "P", "P", "Er", "Er", "Er", "Er", "Er", "Au", "Au", "Au", "P", "Au", "Au", "Au", "Au", "Au", "Au", "Au", "Er", "Er", "Er", "Er", "Er", "Au", "Au", "Au", "Au", "Au", "Au", "Au", "Au", "Au", "Au", "Er", "Er", "Er", "Er", "Er", "Au", "Au", "Au", "Au", "Au", "Au", "Au", "Au", "Au", "Au", "Er", "Er", "Er", "Er", "Er"], "cartesian_positions_angstrom": [[2.756, 4.263, -14.418], [5.863, 1.993, -14.238], [7.735, 6.846, -13.567], [-0.198, -0.21, -13.911], [1.671, 9.457, -13.874], [4.424, 9.22, -13.358], [-0.004, 4.156, -13.778], [4.359, 6.228, -13.186], [3.295, 1.752, -13.226], [5.625, 11.604, -11.79], [2.046, 7.754, -11.566], [5.734, 3.834, -11.718], [1.764, 11.534, -11.666], [1.887, 3.868, -11.56], [5.99, 7.793, -11.385], [7.695, 1.928, -10.464], [3.861, 9.703, -10.376], [0.039, 5.777, -10.377], [3.899, 5.785, -10.381], [0.008, 9.701, -10.342], [3.841, 1.946, -10.415], [5.8, 1.933, -8.927], [1.952, 5.797, -8.858], [1.934, 9.693, -8.851], [5.801, 9.724, -8.849], [1.891, 1.922, -8.912], [5.826, 5.762, -8.862], [5.809, 7.737, -7.551], [1.934, 3.85, -7.537], [5.806, 3.84, -7.524], [1.928, 11.626, -7.52], [1.944, 7.741, -7.526], [5.795, 0.036, -7.514], [3.863, 0.007, -6.13], [3.867, 3.864, -6.138], [3.88, 7.738, -6.139], [-0.006, 0.006, -6.131], [0.003, 3.866, -6.136], [-0.0, 7.739, -6.14], [3.869, 1.935, -4.788], [3.869, 5.804, -4.788], [3.869, 9.673, -4.788], [0.0, 1.935, -4.788], [0.0, 5.804, -4.788], [0.0, 9.673, -4.788], [5.804, 9.673, -3.42], [5.804, 1.935, -3.42], [5.804, 5.804, -3.42], [1.935, 9.673, -3.42], [1.935, 1.935, -3.42], [1.935, 5.804, -3.42], [5.804, 11.608, -2.052], [5.804, 3.869, -2.052], [5.804, 7.738, -2.052], [1.935, 11.608, -2.052], [1.935, 3.869, -2.052], [1.935, 7.738, -2.052], [0.0, 7.738, -0.684], [0.0, 0.0, -0.684], [0.0, 3.869, -0.684], [3.869, 7.738, -0.684], [3.869, 0.0, -0.684], [3.869, 3.869, -0.684], [0.0, 9.673, 0.684], [0.0, 1.935, 0.684], [0.0, 5.804, 0.684], [3.869, 9.673, 0.684], [3.869, 1.935, 0.684], [3.869, 5.804, 0.684], [1.935, 5.804, 2.052], [1.935, 9.673, 2.052], [1.935, 1.935, 2.052], [5.804, 5.804, 2.052], [5.804, 9.673, 2.052], [5.804, 1.935, 2.052], [1.935, 7.738, 3.42], [1.935, 11.608, 3.42], [1.935, 3.869, 3.42], [5.804, 7.738, 3.42], [5.804, 11.608, 3.42], [5.804, 3.869, 3.42], [3.869, 3.869, 4.788], [3.869, 7.738, 4.788], [3.869, 0.0, 4.788], [7.738, 3.869, 4.788], [7.738, 7.738, 4.788], [7.738, 0.0, 4.788], [3.86, 5.809, 6.167], [3.875, 9.675, 6.182], [3.869, 1.927, 6.144], [7.748, 5.812, 6.161], [7.731, 9.676, 6.182], [7.738, 1.923, 6.148], [1.937, 1.906, 7.492], [5.8, 1.886, 7.496], [5.808, 5.843, 7.508], [1.93, 5.851, 7.543], [1.934, 9.667, 7.545], [5.802, 9.678, 7.577], [5.857, 3.853, 8.805], [1.962, 3.85, 8.847], [5.792, 7.725, 8.937], [1.917, 11.617, 8.918], [5.782, 0.027, 8.962], [1.9, 7.764, 8.967], [3.937, 3.807, 10.132], [0.03, 3.76, 10.179], [3.853, 7.752, 10.315], [0.02, 0.01, 10.323], [3.802, 0.024, 10.327], [7.697, 7.757, 10.363], [3.924, 5.685, 11.625], [0.169, 5.692, 11.596], [7.45, 9.715, 11.709], [3.918, 2.015, 11.747], [3.834, 9.698, 11.802], [0.051, 1.97, 11.799], [5.9, 3.912, 12.678], [2.069, 3.894, 12.864], [5.762, 0.099, 12.97], [4.667, 7.544, 13.543], [1.663, 9.838, 13.559], [7.439, 6.145, 13.907], [0.156, 2.514, 14.666], [3.304, 0.244, 14.895], [2.154, 7.481, 14.885], [6.559, 9.556, 14.84], [4.341, 4.812, 15.042], [5.145, 2.198, 15.159], [0.619, -0.01, 15.829], [1.57, 4.905, 15.741], [3.752, 9.277, 15.992], [6.31, 6.984, 16.16], [2.394, 2.278, 16.805], [5.522, 11.381, 16.934], [3.596, 6.595, 17.204], [6.713, 4.144, 16.907], [0.749, 8.885, 17.033], [4.099, 3.989, 18.496], [7.472, 1.582, 18.21], [5.601, 8.668, 18.322], [0.803, 6.267, 18.343], [2.591, 11.035, 18.135], [5.818, 5.99, 19.372], [1.287, 3.674, 19.277], [7.491, 10.62, 19.366], [2.671, 8.414, 19.369], [4.417, 1.363, 19.154], [1.676, 1.024, 20.526], [4.689, 10.41, 20.529], [2.946, 5.739, 20.595], [6.334, 3.208, 20.499], [7.61, 7.974, 20.625], [3.477, 3.011, 21.745], [6.692, 0.627, 21.926], [4.776, 7.747, 21.796], [0.292, 5.258, 21.895], [1.93, 9.987, 21.748], [5.212, 5.096, 22.475], [0.765, 2.673, 22.899], [6.653, 9.604, 22.918], [1.866, 7.44, 22.827], [3.801, 0.387, 22.854], [1.06, 11.49, 24.134], [3.931, 9.242, 24.213], [2.601, 4.885, 24.116], [5.581, 2.604, 23.992], [6.784, 6.798, 24.245]]}, "structure_relaxed_in_r2scan": {"lattice_angstrom": [[7.738, 0.0, 0.0], [0.0, 11.608, 0.0], [-0.018, -2.265, 39.197]], "species": ["Au", "Au", "Au", "Au", "Au", "Au", "Au", "Au", "Au", "Er", "Er", "Er", "Er", "Er", "Er", "P", "P", "P", "P", "P", "P", "Al", "Al", "Al", "Al", "Al", "Al", "P", "P", "P", "P", "P", "P", "Al", "Al", "Al", "Al", "Al", "Al", "P", "P", "P", "P", "P", "P", "Al", "Al", "Al", "Al", "Al", "Al", "P", "P", "P", "P", "P", "P", "Al", "Al", "Al", "Al", "Al", "Al", "P", "P", "P", "P", "P", "P", "Al", "Al", "Al", "Al", "Al", "Al", "P", "P", "P", "P", "P", "P", "Al", "Al", "Al", "Al", "Al", "Al", "P", "P", "P", "P", "P", "P", "Al", "Al", "Al", "Al", "Al", "Al", "P", "P", "P", "P", "P", "P", "Al", "Al", "Al", "Al", "Al", "Al", "P", "P", "P", "P", "P", "P", "Er", "Er", "Er", "Er", "Er", "Au", "Au", "Au", "P", "Au", "Au", "Au", "Au", "Au", "Au", "Au", "Er", "Er", "Er", "Er", "Er", "Au", "Au", "Au", "Au", "Au", "Au", "Au", "Au", "Au", "Au", "Er", "Er", "Er", "Er", "Er", "Au", "Au", "Au", "Au", "Au", "Au", "Au", "Au", "Au", "Au", "Er", "Er", "Er", "Er", "Er"], "cartesian_positions_angstrom": [[2.713, 4.317, -14.31], [5.818, 2.042, -14.178], [7.774, 6.934, -13.721], [-0.151, -0.08, -13.803], [1.767, 9.596, -13.831], [4.521, 9.201, -13.432], [-0.069, 4.225, -13.643], [4.261, 6.244, -13.052], [3.213, 1.745, -13.178], [5.507, 11.595, -11.878], [2.068, 7.755, -11.663], [5.651, 3.789, -11.721], [1.73, 11.528, -11.609], [1.842, 3.841, -11.536], [6.092, 7.783, -11.524], [7.693, 1.913, -10.428], [3.846, 9.686, -10.381], [0.048, 5.78, -10.367], [3.891, 5.763, -10.393], [-0.003, 9.693, -10.332], [3.836, 1.931, -10.391], [5.805, 1.927, -8.93], [1.946, 5.797, -8.884], [1.939, 9.671, -8.867], [5.779, 9.704, -8.886], [1.879, 1.917, -8.906], [5.828, 5.765, -8.898], [5.802, 7.731, -7.561], [1.938, 3.853, -7.538], [5.81, 3.848, -7.531], [1.929, 11.611, -7.523], [1.944, 7.73, -7.526], [5.793, 0.018, -7.529], [3.866, 0.005, -6.151], [3.873, 3.865, -6.157], [3.881, 7.735, -6.158], [-0.01, 0.002, -6.153], [0.003, 3.868, -6.154], [-0.008, 7.737, -6.165], [3.869, 1.935, -4.788], [3.869, 5.804, -4.788], [3.869, 9.673, -4.788], [0.0, 1.935, -4.788], [0.0, 5.804, -4.788], [0.0, 9.673, -4.788], [5.804, 9.673, -3.42], [5.804, 1.935, -3.42], [5.804, 5.804, -3.42], [1.935, 9.673, -3.42], [1.935, 1.935, -3.42], [1.935, 5.804, -3.42], [5.804, 11.608, -2.052], [5.804, 3.869, -2.052], [5.804, 7.738, -2.052], [1.935, 11.608, -2.052], [1.935, 3.869, -2.052], [1.935, 7.738, -2.052], [0.0, 7.738, -0.684], [0.0, 0.0, -0.684], [0.0, 3.869, -0.684], [3.869, 7.738, -0.684], [3.869, 0.0, -0.684], [3.869, 3.869, -0.684], [0.0, 9.673, 0.684], [0.0, 1.935, 0.684], [0.0, 5.804, 0.684], [3.869, 9.673, 0.684], [3.869, 1.935, 0.684], [3.869, 5.804, 0.684], [1.935, 5.804, 2.052], [1.935, 9.673, 2.052], [1.935, 1.935, 2.052], [5.804, 5.804, 2.052], [5.804, 9.673, 2.052], [5.804, 1.935, 2.052], [1.935, 7.738, 3.42], [1.935, 11.608, 3.42], [1.935, 3.869, 3.42], [5.804, 7.738, 3.42], [5.804, 11.608, 3.42], [5.804, 3.869, 3.42], [3.869, 3.869, 4.788], [3.869, 7.738, 4.788], [3.869, 0.0, 4.788], [7.738, 3.869, 4.788], [7.738, 7.738, 4.788], [7.738, 0.0, 4.788], [3.863, 5.812, 6.169], [3.874, 9.673, 6.186], [3.874, 1.927, 6.147], [7.746, 5.814, 6.161], [7.73, 9.675, 6.184], [7.738, 1.924, 6.15], [1.94, 1.906, 7.514], [5.804, 1.894, 7.528], [5.81, 5.846, 7.536], [1.93, 5.848, 7.564], [1.931, 9.66, 7.574], [5.804, 9.68, 7.603], [5.861, 3.862, 8.828], [1.961, 3.85, 8.853], [5.801, 7.732, 8.971], [1.925, 11.614, 8.938], [5.782, 0.026, 8.981], [1.898, 7.754, 8.996], [3.928, 3.821, 10.158], [0.041, 3.786, 10.222], [3.856, 7.762, 10.35], [0.021, 0.026, 10.354], [3.809, 0.03, 10.368], [7.702, 7.748, 10.435], [3.936, 5.693, 11.662], [0.185, 5.673, 11.667], [7.463, 9.738, 11.757], [3.903, 2.03, 11.754], [3.857, 9.701, 11.832], [0.03, 1.98, 11.803], [5.87, 3.875, 12.683], [2.078, 3.924, 12.929], [5.771, 0.109, 13.028], [4.699, 7.53, 13.618], [1.688, 9.872, 13.571], [7.371, 5.924, 14.017], [0.18, 2.52, 14.654], [3.336, 0.246, 14.914], [2.231, 7.596, 14.881], [6.502, 9.608, 14.93], [4.411, 4.782, 15.071], [5.221, 2.162, 15.276], [0.607, -0.015, 15.762], [1.693, 4.853, 15.789], [3.804, 9.315, 16.004], [6.374, 6.993, 16.216], [2.378, 2.208, 16.795], [5.528, 11.4, 16.99], [3.649, 6.651, 17.153], [6.818, 4.177, 16.845], [0.789, 8.896, 16.989], [4.151, 3.997, 18.303], [7.488, 1.604, 18.153], [5.602, 8.715, 18.277], [0.879, 6.279, 18.277], [2.587, 11.029, 18.116], [5.862, 5.988, 19.207], [1.286, 3.67, 19.199], [7.467, 10.624, 19.297], [2.681, 8.38, 19.337], [4.321, 1.392, 19.146], [1.615, 1.032, 20.445], [4.64, 10.416, 20.448], [3.014, 5.677, 20.437], [6.282, 3.246, 20.376], [7.635, 7.985, 20.477], [3.444, 2.999, 21.637], [6.609, 0.685, 21.781], [4.824, 7.725, 21.58], [0.29, 5.278, 21.702], [1.885, 10.013, 21.636], [5.197, 5.078, 22.38], [0.658, 2.699, 22.753], [6.624, 9.613, 22.698], [1.932, 7.402, 22.558], [3.716, 0.35, 22.744], [0.93, 11.498, 23.925], [3.878, 9.201, 23.952], [2.549, 4.846, 23.884], [5.454, 2.57, 23.836], [6.831, 6.904, 23.946]]}}], "notes_on_the_results": {"known_limit": "Where our DFT code holds a lanthanide's 4f shell in the core, it uses pslibrary's PAW files with an added f projector. That projector was set by agreement with VASP, so a repeat in VASP isn't wholly independent. ", "notes": ["in cells 1 and 2 the two interfaces together are rich in the semiconductor's anions, as the search could choose among a face's endings and add atoms; a real contact with fewer to draw on could have another barrier", "at electron barriers under 0.04 eV the Fermi level is inside r²SCAN's own conduction band, whose electrons may hold the barrier up", "in all of its cells the two crystals have mixed, so the interface isn't abrupt: the barrier there is that of the mixed layer found, and not of the contact's own crystal and face, and the interface energy includes the heat of that reaction, as far as this thin cell and short search let it go", "the search could add or remove atoms at the chemical potentials given, as if from a reservoir, and the interface energy includes what that gained; had the two crystals been their only source, with pure elements left over, the same cells would give 1.88 J/m², or less if those elements reacted in turn"]}, "run_times": ["structure search with the learned potential PET-MAD, 8 runs (104 to 168 atoms): 325 to 868 s each on 16 vCPUs (AMD EPYC, Intel Xeon).", "r²SCAN relaxation in our DFT code, 2 runs (109 to 168 atoms): 56 to 230 s each on 16 vCPUs (AMD EPYC).", "r²SCAN single point in our DFT code (109 atoms): 426 s on 16 vCPUs (AMD EPYC).", "r²SCAN single point in our DFT code (168 atoms): 135 s on 16 vCPUs (AMD EPYC)."]}